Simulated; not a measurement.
{"formula": "AgCrSe2", "space_group": "R3m", "property": "lattice thermal conductivity", "of": {"temperature_K": 300}, "method": {"name": "the phonons' Boltzmann equation with three-phonon, four-phonon and isotope scattering but none by spins, and wave-like tunnelling between branches, on forces from r²SCAN", "program": "The DFT code, phono3py 4.13 and FourPhonon 1.3, with our own scripts for the force constants", "known_error": "In our tests near 300 K, some in PBEsol, crystals that were too anharmonic for this method or had imaginary modes came out at 0.3 to 4 times the measured value."}, "notes": ["The forces are those of the antiferromagnetic state that was calculated, at 0 K. Heat that the spins carry is left out, and so is their scattering of phonons. That scattering would lower the lattice's part, above all where the spins are disordered. In our test at 300 K, MnF₂, MnO and MnTe, and NiO and Fe₂O₃ with a U, came out at 0.7 to 1.4 times their measured conductivities, but Cr₂O₃ at 3.4 times.", "An element's sites are numbered in the order in which the structure lists them.", "Wavevectors q are in the reciprocal axes of the conventional cell.", "The remaining notes are on the crystal's structure and ground state.", "r²SCAN can choose the wrong magnetic order, or give one to a crystal that really has none."], "caution": "Some of these results are doubtful; see the notes after them.", "structure": {"cell": {"a": 3.729, "c": 21.108}, "sites": [["Ag", "3a", 0, 0, 0], ["Cr", "3a", 0, 0, 0.1511], ["Se", "3a", 0, 0, 0.417], ["Se", "3a", 0, 0, 0.8801]], "relaxed_in": "r²SCAN", "starting_structure": "a measured one from the Crystallography Open Database"}, "values": {"conductivity_W_per_m_K": null}, "measured": ["The measured thermal conductivity of the lattice is about 0.55 W/(m K), at room temperature, by the laser flash method, on a sintered polycrystal (Li et al., arXiv:1701.01192, 2017).", "Defects scatter too, so a real sample's value tends to lie below a perfect crystal's."], "ground_state": {"method": "r²SCAN", "program": "dft", "energy_above_hull_meV_per_atom": 0, "magnetic_order": "antiferromagnetic"}, "notes_on_the_results": {"notes": ["The conductivity isn't settled, since at 300 K the calculated widths of its phonons are on average 32.8% of their frequencies, counting none as over 100%, and we trust this perturbation theory only up to 8%. Without four-phonon scattering, whose calculated rates are unsure once they are so high, the mean width would be 13.9%. The fitted force constants give no imaginary phonon.", "The solution itself came to 0.41 W/(m K), as a mean over directions. That and the figures below may be far off, and count as no values. In our tests, crystals that were too anharmonic mostly came out at 0.4 to 0.9 times their measured conductivities, but CuI at 4 times. The force constants were fitted to the forces in 108 randomly displaced supercells, with Born charges found by perturbation theory with PBEsol+U, on the crystal as relaxed in that, with a U of 2.8 eV on Cr.", "By direction, the solution came to 0.47 W/(m K) in the plane of a and b, and 0.30 along c.", "The heat capacity is 1.86 MJ/(m³ K). In displacements as large as classical thermal motion's, the cubic forces are 21% of the harmonic ones. The strongest bonds set that figure, which says little of a loosely held atom. Over all the modes, most of which carry little heat, the phonons' widths are on average 32.8% of their frequencies, and would be 13.9% without four-phonon scattering. Four-phonon collisions make 39% of the scattering of those that carry the heat.", "Half of the heat is carried by phonons below 122 cm⁻¹, and nine tenths below 266, in a spectrum that reaches 288 and whose widest gap runs from 213 to 227. Half is carried by free paths of over 0.64 nm, in modes that hold 10% of the heat capacity. Half is carried by phonons that are faster than 1.6 km/s, and half by those that live longer than 0.36 ps. These medians follow whichever modes still carry the heat, so more scattering can raise them.", "By frequency, in steps of 50 cm⁻¹ from zero, the shares of the heat are 14, 26, 21, 7, 14 and 19%. By branch, counted from the lowest at each wavevector, the first 6 carry 6, 5, 9, 18, 19 and 5%, and the other 6 together 39%.", "These are the 8 modes with the largest shares of the heat on this mesh of 3,969 wavevectors, each with its number of equivalent wavevectors, its frequency, speed and lifetime, and their joint share: branch 2 at q = (1/21, 0, 0), ×6, 11 cm⁻¹, 2.1 km/s, 5.9 ps, 1.6%; branch 1 at q = (1/21, 0, 0), ×6, 8 cm⁻¹, 1.8 km/s, 6.4 ps, 1.3%; branch 3 at q = (1/21, 0, 0), ×6, 19 cm⁻¹, 3.4 km/s, 1.5 ps, 1.0%; branch 1 at q = (0, 1/21, 1/3), ×6, 12 cm⁻¹, 1.7 km/s, 3.5 ps, 0.6%; branch 2 at q = (1/21, 0, 1/3), ×6, 16 cm⁻¹, 2.0 km/s, 2.4 ps, 0.6%; branch 2 at q = (0, 0, 1/3), ×2, 8 cm⁻¹, 1.5 km/s, 9.7 ps, 0.5%; branch 1 at q = (0, 0, 1/3), ×2, 8 cm⁻¹, 1.5 km/s, 9.7 ps, 0.5%; branch 1 at q = (1/21, 0, 1/3), ×6, 15 cm⁻¹, 1.9 km/s, 2.7 ps, 0.5%. The modes nearest Γ also stand for the longer waves that the mesh misses, so their shares, and those of the lowest frequencies, depend on the mesh. The four-phonon rates are sampled at random, so the lifetime and share of a mode that is scattered mostly that way can be far off.", "It would be 82% higher without four-phonon scattering, 1% higher with one isotope of each element, and 1% higher by relaxation times. The rise without four-phonon scattering is more than those collisions' share suggests, partly since it rests on modes with little other scattering, which are sampled coarsely. Tunnelling between modes gives 50% of it, or 0.21 W/(m K), which is left out of the shares of the heat above. In grains of 100 nm, whose walls scatter every phonon, it is 0.41 W/(m K), or 100% as much. Of the heat in those grains, tunnelling aside, half is carried below 123 cm⁻¹ and nine tenths below 266, and the lowest three branches carry 18%. With the bulk crystal's tunnelling, the conductivity within such a grain is 0.47 W/(m K) along a, 0.47 along b and 0.29 along c. Tunnelling isn't calculated again for the mean values without four-phonon scattering, with one isotope of each element and in grains, but is held at 0.21 W/(m K).", "By the fitted force constants, the lowest optical mode at Γ is 41 cm⁻¹, moving the atoms mostly perpendicular to c, with 65% of its kinetic energy on Ag, 24% on Se (18% on Se2) and 11% on Cr; and the lowest mode of the waves that double the cell, at q = (0, 1/2, 1), is 21 cm⁻¹, moving the atoms mostly perpendicular to c, with 94% of its kinetic energy on Ag. Under 40 cm⁻¹ the fit can be off by tens of cm⁻¹, and can hide a weak instability.", "At 300 K its phonons are strongly damped. Heat then also shifts their frequencies, which is left out, and can change the value by a third or more.", "A separate calculation of its harmonic spectrum, by frozen waves, found no imaginary mode at its own wavevectors.", "The remaining notes are on the crystal's structure and ground state.", "Learned potentials relaxed some other structures of this formula and put them higher, and DFT didn't calculate them, so one may still be lower.", "Without a U, the gap in r²SCAN of a compound with moments on an open d shell can be several times too narrow."]}, "run_times": {"this_property": ["Drawing of randomly displaced supercells: 1 s on 4 vCPUs (AMD EPYC).", "r²SCAN single point, 112 runs (spin-polarised): from 15 s (40 atoms, 5 k-points) to 69 s (40 atoms, 24 k-points) on 16 vCPUs (AMD EPYC), summing to 57 min.", "PBEsol+U single point, 14 runs (8 atoms, spin-polarised): from 8 s (64 k-points) to 27 s (392 k-points) on 4 vCPUs (AMD EPYC), summing to 3.3 min.", "PBEsol+U search for the lowest filling of the orbitals, 2 runs (8 atoms, 16 k-points, spin-polarised, light settings): 5 to 6 s each on 4 vCPUs (AMD EPYC).", "PBEsol+U relaxation (8 atoms, 128 k-points, spin-polarised, 6 steps): 27 s on 4 vCPUs (AMD EPYC).", "PBEsol+U single point with band energies, 5 runs (8 atoms, 256 k-points, spin-polarised): from 18 s (bands at 11 k-points) to 36 s (bands at 89 k-points) on 4 vCPUs (AMD EPYC), summing to 1.9 min.", "PBEsol+U DFPT permittivity and Born charges with their ground state (8 atoms, 256 k-points, 1,536-point k-mesh for the field's response in a reduced basis, spin-polarised): 9.6 min on 32 vCPUs (Intel Xeon).", "phono3py and FourPhonon, phonon Boltzmann transport with three-phonon scattering and randomly sampled four-phonon processes, after a fit of force constants to given forces (4 atoms, 3,969 three-phonon q-points): 3.3 min on 16 vCPUs (AMD EPYC).", "Together these used 22 vCPU-hours."]}}